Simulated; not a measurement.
{"formula": "GeSi", "space_group": "F-43m", "property": "point defect", "of": {"defect": "Cr on Si's site"}, "method": {"name": "HSE06 supercell at one k-point, with the atoms relaxed from where r²SCAN left them after a search in PBEsol, and corrected for its size, with r²SCAN's changes of energy in a larger supercell of 128 atoms", "program": "VASP 6.6.1, with our DFT code for the band gap and the permittivities, our DFT code for the step to the valence-band top, and pydefect 0.10.1 for the correction", "known_error": "Twelve levels of V to Ni in five semiconductors, none an oxide or halide, lay 0.2 eV too near the valence band on average and up to 0.75; those tests had no larger supercell and no relaxation in the hybrid. This method failed a later check on 3d metals on a host atom's site, though it would have passed without the cases in Ge. It missed 10 of 29 measured levels, and we allowed at most a fifth. With each missed one put at a band edge, it was off by 22% of the gap on average, and a guess of mid-gap by 22%. That leaves out 16 more, which it hadn't settled or hadn't been run for. Of the 14 in hosts other than Ge it missed 1, and was off by 9%, against that guess's 22%. Any check of this hybrid's levels against measurement, here or in the notes, used r²SCAN's step from the supercell's highest filled level to the valence-band top. None was repeated with the hybrid's own step, which is used here. That step is calculated in our DFT code, and is taken to be the same in VASP."}, "notes": ["Only the nearest neighbours are listed, so longer bonds may be left out."], "caution": "Some of these results are doubtful; see the notes after them.", "values": {"host_band_gap_eV": 1.1, "stable_charges": [0, -1], "further_charges_may_be_stable": true, "transition_levels": [{"charges": "0/-1", "above_valence_band_eV": 0.58, "below_conduction_band_eV": 0.51}], "capture_of_a_carrier": {"charge_before": -1, "captures": "hole", "zero_phonon_line_eV": 0.58, "relaxation_energy_eV": 0.15, "mean_phonon_energy_meV": 28, "huang_rhys_factor": null, "classical_barrier_to_nonradiative_capture_eV": null, "emission_peak_if_radiative_eV": 0.43, "emission_width_at_300_K_eV": 0.22}}, "structure": {"cell": {"a": 5.545}, "sites": [["Ge", "4a", 0, 0, 0], ["Si", "4c", 0.25, 0.25, 0.25]], "relaxed_in": "r²SCAN", "starting_structure": "a calculated one from the Materials Project"}, "ground_state": {"method": "r²SCAN", "program": "our DFT code", "energy_above_hull_meV_per_atom": 13, "magnetic_order": "none"}, "notes_on_the_results": {"notes": ["Charges from +2 to −2 were calculated, in a supercell of 54 atoms whose images lie 11.8 Å apart. There, at one mean-value k-point, away from Γ, VASP relaxed 28 defect structures with PBEsol, and then, with r²SCAN, the best at each charge that the defect held. A relaxation stops, often at its first step in the second functional, once it is predicted to gain under 4 meV more in the first or 8 meV in the second, and that gain is counted. One that runs out of steps may have up to 50 meV left. The size correction (after Kumagai and Oba) uses a static permittivity of 13.0.", "VASP then relaxed the perfect cell and seven of the defect's structures in HSE06, on the same lattice. The perfect cell's atoms hardly moved. The valence-band top is the perfect cell's highest level, moved by HSE06's own step from its k-point to the true top, and the gap of 1.1 eV is HSE06's by our DFT code. The step from the perfect cell's highest filled level to the valence-band top is 0.26 eV, by two HSE06 runs in our DFT code on r²SCAN's structures: the perfect supercell at its one k-point, and the crystal's own cell on a k-mesh. Having only one k-point shifts that level, usually downwards through the exact exchange, and counting the step from it cancels that error.", "With r²SCAN, VASP also relaxed the states that are stable or nearly so in a larger supercell, of 128 atoms whose images lie 15.7 Å apart, and corrected them likewise. That changed their energies by +0.01 eV at 0, +0.05 eV at −1 and +0.03 eV at −2. HSE06 wasn't run in that cell, and its energies at those charges are given the same changes.", "As the Fermi level rises through the gap, the defect's charge goes from 0 to −1. (0/−1) lies 0.58 eV above the valence-band top and 0.51 eV below the conduction-band bottom. No positive state was found to be stable in the gap (though the crossing (+1/0) lies only 0.47 eV inside the valence band).", "Counting from the valence-band top, the study from r²SCAN's energies, in the same gap, has (0/−1) at 0.69 eV.", "At a charge of 0, with two unpaired electrons and 77% of the atoms' spin on one Cr, it has 4 Ge at 2.47 Å, where Si had 4 Ge at 2.40 Å. At a charge of −1, with three unpaired electrons and 84% of the atoms' spin on one Cr, it has 4 Ge at 2.44 Å, where Si had 4 Ge at 2.40 Å.", "In HSE06 some of the charge is in a band at a charge of +2, so that state is left out.", "The defect's own relaxation in HSE06 gained 0.07 eV at +1, 0.02 eV at 0, 0.01 eV at −1 and 0.01 eV at −2.", "At a charge of −1 the defect can capture a hole from the valence-band top, which frees 0.58 eV. The atoms then move, by 2.8 amu^½ Å in mass-weighted distance, and give 0.15 eV to phonons, so the emission peaks at 0.43 eV. By the forces that set off that motion, the phonons' mean energy is 28 meV. That makes the band 0.15 eV wide at half its height in the cold, and 0.22 eV at 300 K. The classical barrier to capture and the Huang–Rhys factor are too sensitive to the small forces that were left on the initial structure to be given. Any error in HSE06's gap passes into these energies. Stiff modes rule the phonons' mean energy, so a Huang–Rhys factor made from it would be a lower bound. This isn't the light of a transition within Cr's own d or f shells, which wasn't calculated. In our one test, HSE06 put the emission of C in GaN 0.6 eV too low.", "Where Cr has a partly filled d or f shell, its levels are less sure, since its starting structures and spins come from semilocal functionals, and a hybrid too can misplace such a shell. At a charge of +1 a state with three unpaired electrons lay lowest in PBEsol, but had some of its charge in a band. So the one that was kept, with five unpaired electrons, may be an excited state, and that charge more stable than it seems.", "These further numbers aren't settled. Another state at a charge of +1 isn't counted, since a carrier is held only weakly or loosely, and a distortion that wasn't calculated might trap it. If it is counted, then by HSE06's own states, at +2, +1, 0, −1 and −2, the uncounted state at a charge of +1 misses being stable by 0.03 eV. The energy of so spread a hole depends on the cell. At its one k-point, the perfect crystal's highest filled level lies 0.26 eV below the valence-band top, and the hole gains up to 0.11 eV by exchange with itself.", "Another form of this crystal is 5 meV per atom lower, so this one may be unstable to a distortion that this supercell can't hold.", "The remaining notes are on the crystal's structure and ground state.", "At its size, the gap in r²SCAN is typically 20 to 40% too narrow, by our tests, and can be under half the real one."]}, "run_times": {"this_property": ["Our DFT code, r²SCAN single point (2 atoms, 6×6×6 k-mesh): 2 s on 4 vCPUs (AMD EPYC 9R05).", "Our DFT code, HSE06 single point with band energies (2 atoms, 7×7×7 k-mesh, bands at 3 k-points): 6 s on 16 vCPUs (AMD EPYC).", "Our DFT code, r²SCAN single point with band energies (2 atoms, 432 k-points, bands at 4 k-points): 3 s on 4 vCPUs (Intel Xeon 6975P-C).", "Our DFT code, r²SCAN DFPT Γ-point phonons, permittivity and Born charges with their ground state (2 atoms, 7×7×7 k-mesh, 10×10×10 k-mesh for the density and further k-points of its own for the field's response): 12 s on 4 vCPUs (Intel Xeon 6975P-C).", "pydefect, finite-size charge corrections, 37 runs: 2 to 3 s each on 4 vCPUs (AMD EPYC), summing to 82 s.", "Our DFT code, HSE06 single point of the perfect supercell for the step to the valence-band top (54 atoms, 1 k-point): 18 s on 16 vCPUs (Intel Xeon).", "Our DFT code, HSE06 single point with band edges for the step to the valence-band top (2 atoms, 576 k-points): 9 s on 16 vCPUs (Intel Xeon).", "Its runs, timed or not, include those on the perfect crystal, and the semilocal search for the defect's structures."]}}